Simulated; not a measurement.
{"series": "On fluorinated α-Al₂O₃(0001), with 15.3 F per nm², one Al atom takes one CH₃ after another", "what_changes": "their number", "about": "These values are gathered from the members' own records, and the series may have further members that aren't given here. A pair of members is compared in the methods that have both. The methods disagree on it if two put it in opposite orders, each by more than any stated margin, and it's otherwise too close to tell if one is within that margin. Signs are counted likewise. A percentage is null where the mean size is within the margin. Agreement between methods doesn't show that they're right.", "quantities": [{"quantity": "the energy to take up the last ligand from its acid, in eV", "methods_and_checks": ["A model of a step in thermal atomic layer etching. Materials and reagents are varied systematically, so this pair needn't be a known or workable etch. Each value is the energy of its equation's right side less the left, so a large positive one is a very unfavourable step. What isn't in square brackets is a gas. Each gas is the one written molecule, though some would condense or form dimers, as those of Al and Ga do strongly. Plane-wave PAW DFT, with no zero-point terms. Learned potentials proposed the structures, r²SCAN+rVV10 converged them, and any other method is a single point on those. RPBE has no dispersion term, so can put a state that dispersion binds, as it does a large adsorbed molecule, far too high. This sort missed our check against the temperatures at which chlorosilanes and TiCl₄ begin to etch fluoride powders, which tests only an order. Over 17 cases, the energy of an atom's whole removal from one flat face in r²SCAN+rVV10 put 28 of 38 like pairs (74%) in the measured order, where the mark was 75% and chance gives 50%. Those cases rest on seven slabs, and no other ligand or sort of surface was tested. With two or more ligands on the atom, one search alone can miss a far lower form. "], "members": [{"member": "1", "note": "[surface] + CH₄ → [Al with 1 CH₃] + HF. Its own record lists a doubt.", "r²SCAN+rVV10": 3.02, "HSE06-D3(BJ)": 2.79, "rev-vdW-DF2": 2.86, "RPBE": 3.03, "ωB97M-V": 2.91}, {"member": "2", "note": "[Al with 1 CH₃] + CH₄ → [Al with 2 CH₃] + HF. Its own record lists a doubt.", "r²SCAN+rVV10": 3.3, "HSE06-D3(BJ)": 3.06, "rev-vdW-DF2": 3.14, "RPBE": 3.35, "ωB97M-V": 3.18}, {"member": "3", "note": "[Al with 2 CH₃] + CH₄ → [Al with 3 CH₃] + HF. Its own record lists a doubt.", "r²SCAN+rVV10": 3.61, "HSE06-D3(BJ)": 3.33, "rev-vdW-DF2": 3.45, "ωB97M-V": 3.48}]}, {"quantity": "the energy for the atom to leave with its ligands, in eV", "methods_and_checks": ["A model of a step in thermal atomic layer etching. Materials and reagents are varied systematically, so this pair needn't be a known or workable etch. Each value is the energy of its equation's right side less the left, so a large positive one is a very unfavourable step. What isn't in square brackets is a gas. Each gas is the one written molecule, though some would condense or form dimers, as those of Al and Ga do strongly. Plane-wave PAW DFT, with no zero-point terms. Learned potentials proposed the structures, r²SCAN+rVV10 converged them, and any other method is a single point on those. RPBE has no dispersion term, so can put a state that dispersion binds, as it does a large adsorbed molecule, far too high. This sort missed our check against the temperatures at which chlorosilanes and TiCl₄ begin to etch fluoride powders, which tests only an order. Over 17 cases, the energy of an atom's whole removal from one flat face in r²SCAN+rVV10 put 28 of 38 like pairs (74%) in the measured order, where the mark was 75% and chance gives 50%. Those cases rest on seven slabs, and no other ligand or sort of surface was tested. With two or more ligands on the atom, one search alone can miss a far lower form. "], "members": [{"member": "1", "note": "[Al with 1 CH₃] → [vacancy] + AlF₂(CH₃). Its own record lists a doubt.", "r²SCAN+rVV10": 3.6, "HSE06-D3(BJ)": 3.44, "rev-vdW-DF2": 2.81, "RPBE": 1.05, "ωB97M-V": 3.45}, {"member": "2", "note": "[Al with 2 CH₃] → [vacancy] + AlF(CH₃)₂. Its own record lists a doubt.", "r²SCAN+rVV10": 2.34, "HSE06-D3(BJ)": 2.29, "rev-vdW-DF2": 1.63, "RPBE": -0.39, "ωB97M-V": 2.25}, {"member": "3", "note": "[Al with 3 CH₃] → [vacancy] + Al(CH₃)₃. Its own record lists a doubt.", "r²SCAN+rVV10": 0.9, "HSE06-D3(BJ)": 1.0, "ωB97M-V": 0.88}]}, {"quantity": "the energy of the whole removal from this site, in eV", "methods_and_checks": ["A model of a step in thermal atomic layer etching. Materials and reagents are varied systematically, so this pair needn't be a known or workable etch. Each value is the energy of its equation's right side less the left, so a large positive one is a very unfavourable step. What isn't in square brackets is a gas. Each gas is the one written molecule, though some would condense or form dimers, as those of Al and Ga do strongly. Plane-wave PAW DFT, with no zero-point terms. Learned potentials proposed the structures, r²SCAN+rVV10 converged them, and any other method is a single point on those. RPBE has no dispersion term, so can put a state that dispersion binds, as it does a large adsorbed molecule, far too high. This sort missed our check against the temperatures at which chlorosilanes and TiCl₄ begin to etch fluoride powders, which tests only an order. Over 17 cases, the energy of an atom's whole removal from one flat face in r²SCAN+rVV10 put 28 of 38 like pairs (74%) in the measured order, where the mark was 75% and chance gives 50%. Those cases rest on seven slabs, and no other ligand or sort of surface was tested. With two or more ligands on the atom, one search alone can miss a far lower form. "], "members": [{"member": "1", "note": "[surface] + CH₄ → [vacancy] + AlF₂(CH₃) + HF. Its own record lists a doubt.", "r²SCAN+rVV10": 6.62, "HSE06-D3(BJ)": 6.23, "rev-vdW-DF2": 5.68, "RPBE": 4.08, "ωB97M-V": 6.36}, {"member": "2", "note": "[surface] + 2 CH₄ → [vacancy] + AlF(CH₃)₂ + 2 HF. Its own record lists a doubt.", "r²SCAN+rVV10": 8.66, "HSE06-D3(BJ)": 8.14, "rev-vdW-DF2": 7.64, "RPBE": 5.99, "ωB97M-V": 8.34}, {"member": "3", "note": "[surface] + 3 CH₄ → [vacancy] + Al(CH₃)₃ + 3 HF. Its own record lists a doubt.", "r²SCAN+rVV10": 10.83, "HSE06-D3(BJ)": 10.18, "rev-vdW-DF2": 9.74, "RPBE": 8.05, "ωB97M-V": 10.45}], "agreement": {"margin": 0.03, "all methods but RPBE": {"on_each_member's_sign": {"agree": 3, "disagree": 0}, "on_each_pair's_order": {"agree": 3, "disagree": 0}}, "all methods": {"on_each_member's_sign": {"agree": 3, "disagree": 0}, "on_each_pair's_order": {"agree": 3, "disagree": 0}}, "HSE06-D3(BJ) against r²SCAN+rVV10": {"on_each_member's_sign": {"agree": 3, "disagree": 0}, "on_each_pair's_order": {"agree": 3, "disagree": 0}, "mean_difference": -0.52, "mean_absolute_difference_as_percent_of_the_mean_size": 6.0, "mean_absolute_difference_in_changes_between_members_as_percent_of_their_mean_size": 6.2}, "rev-vdW-DF2 against r²SCAN+rVV10": {"on_each_member's_sign": {"agree": 3, "disagree": 0}, "on_each_pair's_order": {"agree": 3, "disagree": 0}, "mean_difference": -1.02, "mean_absolute_difference_as_percent_of_the_mean_size": 11.7, "mean_absolute_difference_in_changes_between_members_as_percent_of_their_mean_size": 3.6}, "ωB97M-V against r²SCAN+rVV10": {"on_each_member's_sign": {"agree": 3, "disagree": 0}, "on_each_pair's_order": {"agree": 3, "disagree": 0}, "mean_difference": -0.32, "mean_absolute_difference_as_percent_of_the_mean_size": 3.7, "mean_absolute_difference_in_changes_between_members_as_percent_of_their_mean_size": 2.9}, "RPBE against r²SCAN+rVV10": {"on_each_member's_sign": {"agree": 3, "disagree": 0}, "on_each_pair's_order": {"agree": 3, "disagree": 0}, "mean_difference": -2.66, "mean_absolute_difference_as_percent_of_the_mean_size": 30.6, "mean_absolute_difference_in_changes_between_members_as_percent_of_their_mean_size": 5.7}}}, {"quantity": "the energy to take up the last ligand from another reagent, in eV", "methods_and_checks": ["A model of a step in thermal atomic layer etching. Materials and reagents are varied systematically, so this pair needn't be a known or workable etch. Each value is the energy of its equation's right side less the left, so a large positive one is a very unfavourable step. What isn't in square brackets is a gas. Each gas is the one written molecule, though some would condense or form dimers, as those of Al and Ga do strongly. Plane-wave PAW DFT, with no zero-point terms. Learned potentials proposed the structures, r²SCAN+rVV10 converged them, and any other method is a single point on those. RPBE has no dispersion term, so can put a state that dispersion binds, as it does a large adsorbed molecule, far too high. This sort missed our check against the temperatures at which chlorosilanes and TiCl₄ begin to etch fluoride powders, which tests only an order. Over 17 cases, the energy of an atom's whole removal from one flat face in r²SCAN+rVV10 put 28 of 38 like pairs (74%) in the measured order, where the mark was 75% and chance gives 50%. Those cases rest on seven slabs, and no other ligand or sort of surface was tested. With two or more ligands on the atom, one search alone can miss a far lower form. "], "members": [{"member": "1", "note": "[surface] + Al(CH₃)₃ → [Al with 1 CH₃] + AlF(CH₃)₂. Its own record lists a doubt.", "r²SCAN+rVV10": 0.85, "HSE06-D3(BJ)": 0.75, "rev-vdW-DF2": 0.76, "RPBE": 0.97, "ωB97M-V": 0.79}, {"member": "2", "note": "[Al with 1 CH₃] + Al(CH₃)₃ → [Al with 2 CH₃] + AlF(CH₃)₂. Its own record lists a doubt.", "r²SCAN+rVV10": 1.13, "HSE06-D3(BJ)": 1.02, "rev-vdW-DF2": 1.04, "RPBE": 1.29, "ωB97M-V": 1.06}, {"member": "3", "note": "[Al with 2 CH₃] + Al(CH₃)₃ → [Al with 3 CH₃] + AlF(CH₃)₂. Its own record lists a doubt.", "r²SCAN+rVV10": 1.44, "HSE06-D3(BJ)": 1.29, "ωB97M-V": 1.37}]}, {"quantity": "the energy of the whole removal from this site by that reagent, in eV", "methods_and_checks": ["A model of a step in thermal atomic layer etching. Materials and reagents are varied systematically, so this pair needn't be a known or workable etch. Each value is the energy of its equation's right side less the left, so a large positive one is a very unfavourable step. What isn't in square brackets is a gas. Each gas is the one written molecule, though some would condense or form dimers, as those of Al and Ga do strongly. Plane-wave PAW DFT, with no zero-point terms. Learned potentials proposed the structures, r²SCAN+rVV10 converged them, and any other method is a single point on those. RPBE has no dispersion term, so can put a state that dispersion binds, as it does a large adsorbed molecule, far too high. This sort missed our check against the temperatures at which chlorosilanes and TiCl₄ begin to etch fluoride powders, which tests only an order. Over 17 cases, the energy of an atom's whole removal from one flat face in r²SCAN+rVV10 put 28 of 38 like pairs (74%) in the measured order, where the mark was 75% and chance gives 50%. Those cases rest on seven slabs, and no other ligand or sort of surface was tested. With two or more ligands on the atom, one search alone can miss a far lower form. "], "members": [{"member": "1", "note": "[surface] + Al(CH₃)₃ → [vacancy] + AlF₂(CH₃) + AlF(CH₃)₂. Its own record lists a doubt.", "r²SCAN+rVV10": 4.45, "HSE06-D3(BJ)": 4.19, "rev-vdW-DF2": 3.57, "RPBE": 2.02, "ωB97M-V": 4.25}, {"member": "2", "note": "[surface] + 2 Al(CH₃)₃ → [vacancy] + 3 AlF(CH₃)₂. Its own record lists a doubt.", "r²SCAN+rVV10": 4.32, "HSE06-D3(BJ)": 4.06, "rev-vdW-DF2": 3.43, "RPBE": 1.87, "ωB97M-V": 4.11}, {"member": "3", "note": "[surface] + 2 Al(CH₃)₃ → [vacancy] + 3 AlF(CH₃)₂. Its own record lists a doubt.", "r²SCAN+rVV10": 4.32, "HSE06-D3(BJ)": 4.06, "rev-vdW-DF2": 3.43, "RPBE": 1.87, "ωB97M-V": 4.11}], "agreement": {"margin": 0.03, "all methods but RPBE": {"on_each_member's_sign": {"agree": 3, "disagree": 0}, "on_each_pair's_order": {"agree": 2, "disagree": 0, "too_close_to_tell": 1}}, "all methods": {"on_each_member's_sign": {"agree": 3, "disagree": 0}, "on_each_pair's_order": {"agree": 2, "disagree": 0, "too_close_to_tell": 1}}, "HSE06-D3(BJ) against r²SCAN+rVV10": {"on_each_member's_sign": {"agree": 3, "disagree": 0}, "on_each_pair's_order": {"agree": 2, "disagree": 0, "too_close_to_tell": 1}, "mean_difference": -0.26, "mean_absolute_difference_as_percent_of_the_mean_size": 6.0, "mean_absolute_difference_in_changes_between_members_as_percent_of_their_mean_size": 0.0}, "rev-vdW-DF2 against r²SCAN+rVV10": {"on_each_member's_sign": {"agree": 3, "disagree": 0}, "on_each_pair's_order": {"agree": 2, "disagree": 0, "too_close_to_tell": 1}, "mean_difference": -0.887, "mean_absolute_difference_as_percent_of_the_mean_size": 20.3, "mean_absolute_difference_in_changes_between_members_as_percent_of_their_mean_size": 7.7}, "ωB97M-V against r²SCAN+rVV10": {"on_each_member's_sign": {"agree": 3, "disagree": 0}, "on_each_pair's_order": {"agree": 2, "disagree": 0, "too_close_to_tell": 1}, "mean_difference": -0.207, "mean_absolute_difference_as_percent_of_the_mean_size": 4.7, "mean_absolute_difference_in_changes_between_members_as_percent_of_their_mean_size": 7.7}, "RPBE against r²SCAN+rVV10": {"on_each_member's_sign": {"agree": 3, "disagree": 0}, "on_each_pair's_order": {"agree": 2, "disagree": 0, "too_close_to_tell": 1}, "mean_difference": -2.44, "mean_absolute_difference_as_percent_of_the_mean_size": 56.0, "mean_absolute_difference_in_changes_between_members_as_percent_of_their_mean_size": 15.4}}}]}